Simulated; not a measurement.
{"formula": "SnF2", "space_group": "P4_2/mnm", "property": "band gap", "method": {"name": "HSE06, without phonons or spin–orbit coupling, but for the values that name the coupling", "program": "dft", "known_error": "In our tests on 31 oxides and halides of Zn, Cd, Ga, In, Ge, Sn or Sb, HSE06's gap was nearly always narrower than the measured one, by 0.55 eV on average."}, "notes": ["HSE06's band edges were sought on its k-mesh, at points where the ground state's bands lie at or near their edges, and where its own levels pointed to a narrower gap. So a place that symmetry doesn't fix is usually taken from those bands, and is only rough.", "The change that spin–orbit coupling makes to the gap is from HSE06 made self-consistent with it.", "Coordinates of k are in the reciprocal axes of the conventional cell."], "values": {"band_gap_eV": 3.51, "gap_type": "indirect", "valence_top_at": "near k = (0, 0, 0.26)", "conduction_bottom_at": "M", "least_direct_gap_eV": 3.75, "least_direct_gap_at": "Γ", "band_gap_with_spin_orbit_eV": 3.47, "least_direct_gap_with_spin_orbit_eV": 3.58}, "structure": {"cell": {"a": 5.425, "c": 3.875}, "sites": [["Sn", "2a", 0, 0, 0], ["F", "4f", 0.3087, 0.3087, 0]], "relaxed_in": "r²SCAN", "starting_structure": "a calculated one from the Open Quantum Materials Database"}, "ground_state": {"method": "r²SCAN", "program": "dft", "energy_above_hull_meV_per_atom": 195, "band_gap_eV": 2.76, "band_gap_with_spin_orbit_eV": 2.71, "magnetic_order": "none"}, "notes_on_the_results": {"notes": ["The remaining notes are on the crystal's structure and ground state.", "The crystal lies 195 meV per atom above another structure of this formula, one from our own calculations in space group Pbcn.", "Another structure of this formula, a measured one (COD 1523455) in space group C2/c, lies 190 meV per atom below the crystal."]}, "run_times": {"this_property": ["HSE06 single point with band energies, 2 runs (6 atoms): 4 s (108 k-points, bands at 1 k-point) and 8 s (45 k-points, bands at 2 k-points) on 16 vCPUs.", "HSE06+SOC single point with band energies (6 atoms, 45 k-points, bands at 2 k-points): 21 s on 16 vCPUs (AMD EPYC).", "Together these used 8.8 vCPU-minutes."]}}